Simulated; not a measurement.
{"formula": "Y5Mg2Ni2", "space_group": "Cmce", "property": "optical response and colour of a metal", "method": {"name": "r²SCAN", "program": "dft", "known_error": "In our tests on 21 metals, its reflectance near 633 nm missed the measured one by 4 percentage points in the median, but by 19 to 28 in copper, TiN and AuAl₂, and in an earlier test by 38 in VN."}, "notes": ["The spectrum is that of independent particles, without local fields or spin–orbit coupling. The free electrons' damping isn't calculated, but taken as 0.1 eV. The transitions between bands are smeared by 0.1 eV, and their lifetimes, which would smooth peaks and dips, are left out.", "A reflectance is a flat surface's at normal incidence, and the colour is that of its mirror reflection in daylight. They and ε are means over polarisations. The film is free-standing and has that mean ε, and the sunlight is AM1.5G. The sphere is far smaller than the wavelength, and a value for a range is a mean over photon energy. The dip is the lowest clear local minimum from 390 to 750 nm, and its place is only rough.", "The lowest plasmon is taken as the first energy at which ε₁ rises through zero with an ε₂ under 2, or under 5 if that zero is sharp. The strongest peak of energy loss can lie far higher. Over 8 eV ε₁ often grazes zero, so the plasmon can be many eV wide, and another zero could have counted. Its energy hasn't been tested against measurement."], "structure": {"cell": {"a": 17.24, "b": 7.427, "c": 7.203}, "sites": [["Y", "4a", 0, 0, 0], ["Y", "16g", 0.1137, 0.1873, 0.321], ["Mg", "8d", 0.2299, 0, 0], ["Ni", "8f", 0, 0.1194, 0.6125]], "relaxed_in": "r²SCAN", "starting_structure": "a calculated one from the Alexandria database"}, "values": {"unscreened_plasma_energy_of_free_electrons_eV": 2.22, "least_unscreened_plasma_energy_over_polarisations_eV": 1.83, "polarisation_of_plasmon_and_onset": "along b", "lowest_plasmon_eV": 12.06, "interband_onset_eV": null, "reflectance_percent": {"450 nm": 53, "550 nm": 58, "633 nm": 58, "650 nm": 58}, "permittivity_at_633_nm": {"ε1": -5.4, "ε2": 18}, "dip_in_reflectance": {"wavelength_nm": 410, "reflectance_percent": 49}, "interband_ε2": {"0.5 eV": 82, "0.75 eV": 54, "1 eV": 35, "1.25 eV": 26, "1.5 eV": 23, "2 eV": 17, "3 eV": 9.9, "5 eV": 4.0}, "plasmonic_quality_−ε1/ε2_at_633_nm": 0.3, "colour_CIELAB": {"L*": 80, "a*": -1, "b*": 4, "C*": 5}, "sunlight_absorbed_by_an_opaque_piece_percent": 40, "daylight_through_a_10_nm_film_percent": 28, "width_of_hyperbolic_range_eV": 0.0, "absorption_of_a_small_sphere_in_water_um2_per_um3": {"400 to 700 nm": 20, "700 to 1350 nm": 5.7}, "mean_interband_ε2_from_800_to_2500_nm": 41}, "ground_state": {"method": "r²SCAN", "program": "dft", "energy_above_hull_meV_per_atom": 94, "magnetic_order": "none"}, "notes_on_the_results": {"notes": ["The free electrons' plasma energy is 2.22 eV (1.8 along a, 2.4 along b and 2.3 along c). The plasmon is given for light polarised along b, where the crystal conducts best. That polarisation's ε₁ first rises through zero at 0.24 eV, but with an ε₂ of 155 that is too damped to count as a plasmon. The lowest zero that is sharp, or has little loss, is the plasmon at 12.06 eV.", "For light polarised along b, the ε₂ of the transitions between bands is already over 1 at 0.3 eV, the lowest energy that is looked at, so no onset is given. A clear window, in which it stays under 1 just above the plasmon, is looked for only where the plasmon lies under 5 eV.", "At 633 nm, by axis, ε is −1.3 + 15i along a, −9.3 + 19i along b and −5.5 + 20i along c. Depending on the polarisation, it reflects 51% along a, 64% along b and 59% along c, a contrast of 13 points.", "The absorption of a small sphere of it in water has no strong, clear peak between 0.5 and 5 eV, but rises to 108 μm² per μm³ by 5 eV. The sphere's plasmon needs ε₁ near −3.5 and a small ε₂.", "From 2.94 eV to 3.24 eV, ε₁ is negative for one polarisation and positive for another, and that is the widest of several such stretches. But to count as hyperbolic it has to be larger in size than ε₂ in both, and no such range is 0.05 eV wide. Within that stretch it comes nearest at 3.08 eV, where ε is 0.64 + 10i along a, −4.9 + 9.7i along b and −4.1 + 11i along c."]}, "run_times": {"this_property": ["r²SCAN single point with independent-particle optics (18 atoms, 144 k-points, 36-point k-mesh for the optics, 311 bands, k·p interpolation between the k-points): 1.7 min on 16 vCPUs (Intel Xeon)."]}}